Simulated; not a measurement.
{"formula": "Na2H2P2O6·6H2O", "space_group": "C2/c", "property": "spin–orbit splittings at the band edges", "method": {"name": "r²SCAN with spin–orbit coupling", "program": "dft", "known_error": "In our tests on 11 semiconductors with no atom heavier than tellurium, r²SCAN's split-off energies were typically 5% under the measured ones (in Carrier and Wei, arXiv:cond-mat/0403409), while its gaps are usually too narrow, and its spin splittings have had only one test against measurement (Sakano et al., arXiv:1205.3005)."}, "notes": ["The bands, and so the gap, were made self-consistent with spin–orbit coupling, with no atom moved.", "The crystal has an inversion, which with time reversal keeps every level twofold, so no band's spins are split.", "Coordinates of k are in the reciprocal axes of the conventional cell.", "The remaining notes are on the crystal's structure and ground state.", "The gap in r²SCAN+rVV10 is typically 20 to 30% too narrow, by our tests."], "structure": {"cell": {"a": 13.874, "b": 6.867, "c": 12.39, "beta": 115.31}, "sites": [["Na", "8f", 0.2389, 0.1174, 0.2367], ["H", "8f", 0.0076, 0.0206, 0.8886], ["H", "8f", 0.0281, 0.321, 0.6405], ["H", "8f", 0.0615, 0.1567, 1.0005], ["H", "8f", 0.1684, 0.223, 0.5456], ["H", "8f", 0.1744, 0.1321, 0.8981], ["H", "8f", 0.2064, 0.4284, 0.0499], ["H", "8f", 0.2197, 0.3718, 0.4046], ["P", "8f", 0.002, 0.3707, 0.1625], ["O", "8f", 0.0458, 0.1459, 0.9157], ["O", "8f", 0.0599, 0.1927, 0.1485], ["O", "8f", 0.0731, 0.4436, 0.6718], ["O", "8f", 0.11, 0.4007, 0.4329], ["O", "8f", 0.2175, 0.1438, 0.612], ["O", "8f", 0.2357, 0.1247, 0.8791]], "relaxed_in": "r²SCAN+rVV10", "starting_structure": "a measured one from the Crystallography Open Database"}, "values": {"r²SCAN_gap_without_the_coupling_eV": 5.8, "r²SCAN_gap_with_the_coupling_eV": 5.8, "valence_top_at": "zone-boundary point k = (0.5, 0.5, 0)", "conduction_bottom_at": "Γ", "valence_spin_splitting_meV": 0, "valence_spin_splitting_coefficient_α_eV_Å": 0, "conduction_spin_splitting_meV": 0, "conduction_spin_splitting_coefficient_α_eV_Å": 0}, "ground_state": {"method": "r²SCAN+rVV10", "program": "dft", "energy_above_hull_meV_per_atom": 22, "magnetic_order": "none"}, "notes_on_the_results": {"notes": ["Without the coupling, neither edge is a threefold level that lies clear of the other bands, so no split-off energy is given.", "The remaining notes are on the crystal's structure and ground state.", "Its volume ends 5% smaller than in the measured structure from which it began. The calculation leaves out thermal and zero-point expansion."]}, "run_times": {"this_property": ["r²SCAN single point, 2 runs (60 atoms): 11 s (25 k-points) and 15 s (81 k-points) on 16 vCPUs (AMD EPYC).", "r²SCAN single point with band energies, 2 runs (60 atoms, 25 k-points): 15 s (bands at 55 k-points) and 15 s (bands at 19 k-points) on 16 vCPUs (AMD EPYC).", "r²SCAN+SOC single point with band energies (60 atoms, 25 k-points, with a search for the band edges over many further k-points): 63 s on 16 vCPUs (AMD EPYC).", "Together these used 32 vCPU-minutes."]}}